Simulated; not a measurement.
{"formula": "Ga2O3", "space_group": "C2/m", "property": "point defect", "of": {"defect": "Se on O's site", "site": ["O", "4i", 0.1642, 0, 0.6092]}, "method": {"name": "HSE06 supercell at one k-point, with the atoms relaxed from where r²SCAN left them after a search in PBEsol, and corrected for its size, with r²SCAN's changes of energy in a larger supercell of 160 atoms", "program": "VASP 6.6.1, with our DFT code for the band gap and the permittivities, and pydefect 0.10.1 for the correction", "known_error": "This sort of defect wasn't checked systematically, but donors' levels deeper than 0.1 eV were 0.3 eV from measured ones on average, and anion vacancies' 0.5 eV; those tests had no larger supercell and no relaxation in the hybrid. This method failed a later check on impurities of many sorts, though it would have passed without the cases in Ge. It missed 11 of 52 measured levels, and we allowed at most a fifth. With each missed one put at a band edge, it was off by 17% of the gap on average, and a guess of mid-gap by 24%. That leaves out 54 more, which it hadn't settled or hadn't been run for. Of the 33 in hosts other than Ge it missed 2, and was off by 9%, against that guess's 24%."}, "notes": ["No charge more positive than +4 was calculated, though it may reach one, so a level may be missing. An electron that might trap itself beside it wasn't sought. Only the nearest neighbours are listed, so longer bonds may be left out. An element's sites are numbered in the order in which the structure lists them.", "The remaining notes are on the crystal's structure and ground state.", "The gap in r²SCAN is typically 20 to 30% too narrow, by our tests."], "caution": "Some of these results are doubtful; see the notes after them.", "values": {"host_band_gap_eV": 4.21, "stable_charges": [4, 2, 0], "further_charges_may_be_stable": true, "transition_levels": [{"charges": "+4/+2", "above_valence_band_eV": 1.22, "below_conduction_band_eV": 2.99}, {"charges": "+2/0", "above_valence_band_eV": 1.67, "below_conduction_band_eV": 2.54}]}, "structure": {"cell": {"a": 12.255, "b": 3.039, "c": 5.808, "beta": 103.81}, "sites": [["Ga", "4i", 0.0905, 0, 0.2948], ["Ga", "4i", 0.3413, 0, 0.1855], ["O", "4i", 0.1642, 0, 0.6092], ["O", "4i", 0.1733, 0, 0.0635], ["O", "4i", 0.4963, 0, 0.7562]], "relaxed_in": "r²SCAN", "starting_structure": "a measured one from the Crystallography Open Database"}, "ground_state": {"method": "r²SCAN", "program": "our DFT code", "energy_above_hull_meV_per_atom": 0, "magnetic_order": "none"}, "notes_on_the_results": {"notes": ["Charges from +4 to −2 were calculated, in a supercell of 80 atoms whose images lie 9.5 Å apart. There, at one mean-value k-point, away from Γ, VASP relaxed 101 defect structures with PBEsol, and then, with r²SCAN, the best at each charge that the defect held. A relaxation stops, often at its first step in the second functional, once it is predicted to gain under 4 meV more in the first or 8 meV in the second, and that gain is counted. One that runs out of steps may have up to 50 meV left. The size correction (after Kumagai and Oba) uses a static permittivity of 10.0 to 12.4 by axis. Each of three sites of O had its own search through the charges. The numbers here are for the site O1, on which the defect costs least in r²SCAN, to within 0.1 eV, in mid-gap.", "VASP then relaxed the perfect cell and five of the defect's structures in HSE06, on the same lattice. The perfect cell's atoms moved by up to 0.01 Å, which gained 0.03 eV, and the defect's structures were given the same moves beforehand. The valence-band top is the perfect cell's highest level, moved by r²SCAN's step from its k-point to the true top. The gap of 4.21 eV is HSE06's by our DFT code on r²SCAN's structure, plus the 0.03 eV by which relaxing widened it at the cell's k-point.", "With r²SCAN, VASP also relaxed the states that are stable or nearly so in a larger supercell, of 160 atoms whose images lie 12.2 Å apart, and corrected them likewise. That changed their energies by +0.35 eV at +4, +0.14 eV at +3, +0.01 eV at +2, +0.02 eV at +1 and −0.02 eV at 0. HSE06 wasn't run in that cell, and its energies at those charges are given the same changes. A still larger cell might move a level by up to as much again, either way.", "As the Fermi level rises through the gap, the defect's charge goes from +4 to +2, then 0. (+4/+2) lies 1.22 eV above the valence-band top and 2.99 eV below the conduction-band bottom. It takes more than one electron at once (negative U), and there the charge +3 lies 0.35 eV higher. (+2/0) lies 1.67 eV above the valence-band top and 2.54 eV below the conduction-band bottom. It takes more than one electron at once (negative U), and there the charge +1 lies 0.27 eV higher. No negative state was found to be stable in the gap.", "Counting from the valence-band top, the study from r²SCAN's energies, in HSE06's gap of 4.18 eV on r²SCAN's structure, has (+4/+2) at 1.18 eV; (+2/0) at 1.62 eV.", "At a charge of 0, it has 3 Ga at 2.27 to 2.36 Å, where O had 3 Ga at 1.83 to 1.94 Å, and lies 0.5 Å off the site. At a charge of +2, it has 1 O at 1.84 Å, where O had 3 Ga at 1.83 to 1.94 Å (of which 3 Ga are now 2.37 to 2.70 Å away), and lies 0.7 Å off the site. At a charge of +4, it has 2 O at 1.79 Å, where O had 3 Ga at 1.83 to 1.94 Å (of which 3 Ga are now 2.52 to 3.03 Å away), and lies 0.8 Å off the site, and one Ga atom has moved 1.4 Å away from the defect's site.", "The defect's own relaxation in HSE06 gained 0.08 eV at +4, 0.09 eV at +3, 0.06 eV at +2, 0.02 eV at +1 and 0.03 eV at 0.", "The following capture's numbers are only for information, and aren't settled, since one of its two states isn't counted as stable. At a charge of +2 the defect can capture an electron from the conduction-band bottom, which frees 2.27 eV. The atoms then move, by 5.0 amu^½ Å in mass-weighted distance, and give 2.17 eV to phonons, so the emission peaks at 0.10 eV. Of that relaxation, 0.30 eV is the correction for the cell's size, mostly for the ions' polarisation beyond it. The motion and its forces are only those within the cell. By the forces that set off that motion, the phonons' mean energy is 43 meV, and so the Huang–Rhys factor is 50. That makes the band 0.72 eV wide at half its height in the cold, and 0.87 eV at 300 K. The two states' parabolas cross 0.00 eV up, which is the classical barrier to capture without light. Any error in HSE06's gap passes into these energies. This capture is at the level (+2/+1), 1.94 eV above the valence-band top and 2.27 eV below the conduction-band bottom. That isn't among the levels above, since the state at a charge of +1 misses being stable by 0.27 eV where it comes nearest. In that state, with one unpaired electron and 58% of the atoms' spin on one Se, it has 3 Ga at 2.32 to 2.43 Å and 2 O at 2.74 to 2.77 Å, where O had 3 Ga at 1.83 to 1.94 Å, and lies 0.4 Å off the site.", "The levels on the other sites are only for information, and are from r²SCAN's energies in the first supercell, counted from HSE06's valence-band top. On O3 it costs 1.02 eV more in mid-gap, and has (+2/+1) at 1.87 eV; (+1/0) at 2.30 eV. On O2 it costs 1.10 eV more in mid-gap, and has (+4/+2) at 1.47 eV; (+2/+1) at 1.55 eV; (+1/0) at 1.67 eV.", "HSE06 often makes so wide a gap too narrow, by a few tenths of an eV or, in the widest, by over 2 eV, so levels may lie further from one edge or both than is given, and one just inside the true gap may be missed.", "The functionals r²SCAN, HSE06 and DD-RSH-CAM agree that this defect can turn positive (a donor level), and that it is stable at a charge of +4, +2 and 0. A level counts here however deep it is, and needn't dope the crystal. Further charges may be stable in each. Of the levels that can be compared, (+4/+2) differs most: r²SCAN, HSE06 and DD-RSH-CAM put it 28%, 29% and 40% of the way up their gaps, and differ by 12% of the gap. These results aren't independent: each hybrid starts from r²SCAN's structures and spins and tries no other charge, and r²SCAN takes HSE06's band edges."]}, "run_times": {"this_property": ["Our DFT code, r²SCAN single point (10 atoms, 96 k-points): 14 s on 4 vCPUs (Intel Xeon).", "Our DFT code, HSE06 single point with band energies (10 atoms, 72 k-points, bands at 5 k-points): 32 s on 16 vCPUs (Intel Xeon).", "Our DFT code, r²SCAN single point with band energies (10 atoms, 200 k-points, bands at 4 k-points): 5 s on 4 vCPUs (Intel Xeon).", "Our DFT code, r²SCAN DFPT Γ-point phonons, permittivity and Born charges with their ground state (10 atoms, 96 k-points, further k-points of its own for the field's response): 20 s on 16 vCPUs (Intel Xeon).", "pydefect, finite-size charge corrections, 110 runs: 2 to 4 s each on 4 vCPUs (AMD EPYC), summing to 4.7 min.", "Its runs, timed or not, include those on the perfect crystal, and the semilocal search for the defect's structures."]}}